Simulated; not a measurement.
{"material": "amorphous SiO₂/largely crystalline HfO₂ with an oxide layer of 75% U and 25% Be", "family": "dipole layers between amorphous silica and largely crystalline hafnia", "design": {"dopant": "Be", "codopant": "U", "share": 75}, "added_cations_1e14_per_cm2": {"Be": 1.81, "U": 5.44}, "method": "Learned potentials made this structure. NEP89 quenched the two films, and PET-MAD relaxed them, and then, with every mass set to 25 u, melted the middle of the stack at 5000 K, held it at 3200 K for 4.5 ps, cooled it to 1400 K in 9 ps and then to 100 K, and relaxed it. r²SCAN at 500 eV (PAW, Γ point, dipole correction) then relaxed it for up to 12 steps, towards 0.12 eV/Å. Atoms tagged 0 stayed where the potentials put them, and those tagged 2 moved as one body. The undoped stacks' and crystalline oxides' values were calculated beforehand in the DFT code, with the same PAW files. A threshold shift is the vacuum step of a blank, which is the same stack with a layer of HfO₂, less this stack's.", "check_against_measurements": "This method missed its check: for six elements, differences between mean shifts were 0.32 V off, where 0.25 was allowed and predicting no change gives 0.44. That supports a large change's direction, and not its size. The other quantities are unchecked. No measured shift was compared for Be. No measured shift was compared for U.", "limits": "There is no silicon channel, gate metal or fixed charge, and the layer was put at the interface by hand. The potentials have no explicit long-range electrostatics. PET-MAD's energies favour large dipoles more than r²SCAN's do, so it probably exaggerates differences between layers. The slab's free faces can set its gap. The melt's height is fixed by an assumed volume for each oxide, which the added thickness mostly repeats.", "note": "This is one small glass. Its step scatters from glass to glass by 0.6 to 1.2 V, depending on the layer, so only the mean of many is a prediction. A state's shares are as the DFT code divides it among the atoms, and another division would give other shares.", "zero_of_the_shifts": "The blank only adds HfO₂ to HfO₂, which should shift nothing, yet its vacuum step lies 0.26 ± 0.05 V from that of the stack with no layer, for an unknown cause. So the zero of these shifts is unsure by about that much, and those from the blank were mostly more negative than the measured ones. This layer's mean shift is negative from the blank and positive from the stack with no layer, so the calculation doesn't show which way it moves a threshold.", "threshold_shift_of_all_cells_V": {"mean": -0.044, "standard_error": 0.062, "cells": 123, "mean_from_the_stack_with_no_layer": 0.228}, "r2SCAN": {"vacuum_step_hafnia_less_silica_eV": -0.395, "slab_gap_eV": 0.791, "highest_filled_state_shares": {"O": 0.96, "Si": 0.0, "Hf": 0.04, "U": 0.0, "Be": 0.0}, "lowest_empty_state_shares": {"O": 0.13, "Si": 0.0, "Hf": 0.01, "U": 0.87, "Be": 0.0}, "threshold_shift_V": -0.66, "largest_force_left_eV_per_angstrom": 0.295, "dopants": {"Be": {"effective_coordination_number": 3.06, "oxygen_bond_angstrom": 1.59, "share_of_its_oxygens_on_Si": 0.43, "share_of_its_oxygens_on_Hf": 0.57}, "U": {"effective_coordination_number": 3.89, "oxygen_bond_angstrom": 1.971, "share_of_its_oxygens_on_Si": 0.17, "share_of_its_oxygens_on_Hf": 0.54}}, "Si_O_Si_bridges": 44, "oxygens_on_one_Si": 10, "O_O_bonds": 0}, "structure_from_the_learned_potentials": {"cell_angstrom": [10.5, 10.5, 30.0], "elements": "O Si O O O Si Si Si Si O O Si O O Si O O Si O O O Si O O O O O Si Si Si O O O O O Si O Si O Si O O O Si Si O O O Si Si O O Si O Si O O O O O O Si O O Si O O O O O O Si Hf O O Hf O Hf O Hf O O Hf O Hf O O O O O Hf Hf Hf O O Hf O O O Hf O Hf O Hf O O O O Hf Hf Hf Hf O Hf O O O Hf O O O O O Hf O Hf O O O O Hf O O O O Hf O O O O O Hf O O U O O O Be O O O O U O O Be O O O U O U O O U O O O O O U", "tags": "0001011010000111101011011110001101000101110000011001111010000110010101112222112111222211111122212211222211112211122221122121221111122111212222111111111111111111111111111111", "positions_angstrom": [[9.705, 2.914, 5.353], [5.353, 4.503, 6.764], [2.316, 9.972, 5.878], [2.719, 5.524, 12.348], [0.91, 6.389, 7.693], [0.058, 7.369, 11.07], [6.81, 9.89, 10.637], [0.956, 6.766, 6.094], [3.282, 7.058, 12.947], [6.154, 0.969, 7.959], [7.594, 1.298, 5.791], [10.492, 2.656, 8.503], [0.578, 3.699, 7.408], [7.838, 8.991, 9.752], [4.072, 1.833, 11.514], [1.332, 7.21, 10.072], [2.046, 9.926, 10.253], [9.18, 1.547, 6.13], [5.403, 9.801, 9.867], [6.654, 5.392, 6.384], [3.796, 7.84, 18.749], [2.239, 9.992, 11.88], [1.204, 1.643, 8.881], [0.971, 0.363, 12.436], [7.16, 0.89, 10.989], [6.18, 3.877, 10.78], [9.239, 6.824, 10.293], [7.882, 5.614, 7.39], [3.874, 9.891, 6.414], [2.011, 6.292, 8.879], [0.204, 6.547, 12.458], [6.555, 6.508, 10.154], [5.508, 2.968, 6.247], [4.796, 2.347, 16.946], [10.183, 0.298, 5.78], [0.75, 9.684, 6.343], [4.953, 0.424, 5.712], [7.922, 7.398, 9.604], [9.308, 1.839, 7.728], [2.268, 4.417, 11.263], [9.502, 1.897, 11.988], [2.531, 10.266, 18.648], [0.666, 5.363, 5.271], [6.073, 1.426, 6.394], [3.725, 6.947, 6.576], [9.153, 5.271, 6.545], [5.13, 4.514, 8.385], [2.254, 4.893, 9.702], [9.818, 3.381, 11.373], [10.303, 4.247, 6.086], [4.221, 5.457, 6.119], [9.925, 3.411, 9.772], [0.904, 0.09, 9.317], [3.939, 4.545, 18.533], [6.326, 4.78, 9.519], [3.804, 10.355, 7.978], [8.549, 4.156, 11.915], [2.442, 7.147, 5.64], [4.506, 8.368, 6.339], [0.769, 9.697, 7.976], [0.193, 8.203, 5.877], [9.945, 0.211, 11.824], [8.311, 1.049, 20.024], [7.91, 7.113, 8.04], [4.909, 0.551, 8.928], [3.529, 0.418, 12.101], [7.689, 4.542, 8.611], [4.406, 1.695, 9.907], [3.37, 6.848, 8.173], [6.667, 8.754, 11.92], [10.019, 0.212, 10.168], [7.641, 9.102, 13.297], [0.998, 6.464, 24.29], [0.989, 2.461, 22.722], [0.997, 4.987, 22.906], [4.495, 1.21, 24.303], [2.184, 3.476, 14.299], [2.4, 6.378, 18.795], [2.747, 5.313, 24.723], [1.033, 9.53, 20.224], [0.933, 4.205, 16.387], [0.918, 7.784, 19.022], [6.245, 3.873, 23.196], [6.247, 0.061, 24.729], [0.994, 1.206, 24.302], [7.993, 10.24, 22.908], [2.361, 2.331, 17.964], [2.842, 9.046, 21.039], [1.943, 6.703, 14.246], [2.397, 8.54, 12.671], [7.126, 2.642, 12.106], [4.491, 4.407, 20.41], [7.996, 6.462, 24.293], [4.492, 7.71, 22.715], [0.995, 10.242, 22.901], [0.955, 3.023, 20.395], [2.744, 2.503, 24.677], [7.991, 2.463, 22.717], [6.379, 5.167, 16.643], [4.524, 7.781, 20.564], [6.248, 7.753, 24.67], [7.995, 1.211, 24.301], [4.496, 10.238, 22.914], [2.745, 3.871, 23.201], [0.717, 1.034, 20.259], [4.306, 4.402, 15.47], [4.631, 10.119, 16.633], [4.67, 2.012, 19.69], [6.245, 9.124, 23.198], [9.744, 9.127, 23.187], [7.106, 6.193, 18.355], [9.789, 8.151, 17.759], [0.39, 9.729, 14.733], [4.496, 6.457, 24.298], [2.739, 7.756, 24.668], [9.738, 2.507, 24.679], [7.991, 7.712, 22.708], [4.662, 6.384, 15.999], [2.757, 3.581, 21.049], [9.746, 5.318, 24.72], [4.495, 4.986, 22.907], [6.018, 7.546, 17.003], [9.746, 7.758, 24.658], [9.897, 4.279, 17.759], [4.492, 2.459, 22.718], [2.744, 9.124, 23.193], [8.412, 9.142, 16.497], [7.769, 4.201, 18.798], [7.963, 8.026, 18.934], [6.15, 9.04, 21.024], [7.895, 9.569, 20.204], [9.747, 0.063, 24.718], [6.246, 5.311, 24.721], [9.698, 9.161, 21.069], [5.825, 6.19, 19.909], [8.037, 2.983, 20.418], [2.741, 0.061, 24.722], [9.865, 5.634, 14.587], [7.995, 4.99, 22.905], [0.998, 7.712, 22.704], [6.242, 2.504, 24.672], [9.744, 3.875, 23.202], [1.037, 4.711, 19.047], [9.928, 2.566, 18.821], [0.177, 8.056, 14.088], [5.247, 2.189, 12.511], [8.528, 7.862, 13.764], [0.745, 4.024, 11.857], [5.731, 7.411, 11.347], [10.323, 8.827, 11.731], [8.759, 3.536, 16.252], [9.73, 3.782, 21.099], [9.136, 6.156, 17.833], [0.877, 4.742, 14.224], [0.219, 7.602, 16.123], [7.145, 1.23, 16.262], [9.863, 1.006, 19.221], [6.28, 10.264, 18.57], [2.999, 3.029, 11.449], [4.363, 7.226, 11.721], [6.811, 3.155, 16.078], [7.034, 3.136, 14.115], [3.077, 3.584, 16.746], [2.902, 6.06, 16.846], [6.586, 9.548, 14.42], [4.178, 0.667, 18.495], [6.289, 3.719, 21.069], [3.298, 6.111, 20.621], [9.964, 10.007, 18.658], [8.649, 10.283, 12.794], [4.369, 7.075, 14.225], [6.565, 9.638, 16.548]]}, "structure_after_r2SCAN": {"cell_angstrom": [10.5, 10.5, 30.0], "elements": "O Si O O O Si Si Si Si O O Si O O Si O O Si O O O Si O O O O O Si Si Si O O O O O Si O Si O Si O O O Si Si O O O Si Si O O Si O Si O O O O O O Si O O Si O O O O O O Si Hf O O Hf O Hf O Hf O O Hf O Hf O O O O O Hf Hf Hf O O Hf O O O Hf O Hf O Hf O O O O Hf Hf Hf Hf O Hf O O O Hf O O O O O Hf O Hf O O O O Hf O O O O Hf O O O O O Hf O O U O O O Be O O O O U O O Be O O O U O U O O U O O O O O U", "tags": "0001011010000111101011011110001101000101110000011001111010000110010101112222112111222211111122212211222211112211122221122121221111122111212222111111111111111111111111111111", "positions_angstrom": [[9.705, 2.914, 5.353], [5.353, 4.503, 6.764], [2.316, 9.972, 5.878], [2.763, 5.494, 12.281], [0.91, 6.389, 7.693], [0.085, 7.347, 11.065], [6.811, 9.882, 10.643], [0.956, 6.766, 6.094], [3.351, 7.013, 12.917], [6.154, 0.969, 7.959], [7.594, 1.298, 5.791], [10.492, 2.656, 8.503], [0.578, 3.699, 7.408], [7.848, 8.984, 9.771], [4.094, 1.836, 11.516], [1.355, 7.22, 10.065], [2.088, 9.931, 10.248], [9.18, 1.547, 6.13], [5.41, 9.791, 9.861], [6.654, 5.392, 6.384], [4.06, 7.795, 18.642], [2.295, 9.982, 11.873], [1.204, 1.643, 8.881], [1.019, 0.337, 12.436], [7.135, 0.894, 10.98], [6.206, 3.879, 10.781], [9.254, 6.822, 10.3], [7.882, 5.614, 7.39], [3.874, 9.891, 6.414], [2.011, 6.292, 8.879], [0.282, 6.511, 12.441], [6.572, 6.503, 10.152], [5.508, 2.968, 6.247], [4.727, 2.05, 17.008], [10.183, 0.298, 5.78], [0.75, 9.684, 6.343], [4.953, 0.424, 5.712], [7.938, 7.393, 9.604], [9.308, 1.839, 7.728], [2.264, 4.38, 11.226], [9.542, 1.848, 11.989], [2.702, 10.132, 18.374], [0.666, 5.363, 5.271], [6.073, 1.426, 6.394], [3.725, 6.947, 6.576], [9.153, 5.271, 6.545], [5.13, 4.514, 8.385], [2.219, 4.875, 9.676], [9.838, 3.34, 11.401], [10.303, 4.247, 6.086], [4.221, 5.457, 6.119], [9.944, 3.398, 9.796], [0.93, 0.085, 9.315], [4.382, 4.43, 18.459], [6.33, 4.776, 9.516], [3.804, 10.355, 7.978], [8.57, 4.112, 11.953], [2.442, 7.147, 5.64], [4.506, 8.368, 6.339], [0.769, 9.697, 7.976], [0.193, 8.203, 5.877], [9.986, 0.172, 11.825], [8.591, 0.962, 19.942], [7.91, 7.113, 8.04], [4.909, 0.551, 8.928], [3.582, 0.41, 12.108], [7.689, 4.542, 8.611], [4.432, 1.695, 9.914], [3.37, 6.848, 8.173], [6.66, 8.732, 11.921], [10.052, 0.167, 10.172], [7.689, 9.049, 13.272], [1.332, 6.413, 24.163], [1.324, 2.411, 22.595], [1.332, 4.936, 22.779], [4.83, 1.159, 24.175], [2.558, 3.579, 14.211], [2.649, 6.364, 18.726], [3.082, 5.262, 24.595], [1.306, 9.459, 20.16], [1.192, 3.897, 16.33], [1.171, 7.71, 18.97], [6.58, 3.822, 23.069], [6.582, 0.011, 24.602], [1.329, 1.156, 24.175], [8.328, 10.19, 22.781], [2.618, 2.305, 18.409], [3.222, 9.139, 20.847], [2.09, 6.658, 14.208], [2.461, 8.535, 12.692], [7.136, 2.614, 12.102], [4.839, 4.426, 20.39], [8.331, 6.412, 24.166], [4.827, 7.66, 22.588], [1.33, 10.191, 22.774], [1.33, 2.928, 20.236], [3.079, 2.453, 24.55], [8.326, 2.412, 22.59], [6.813, 5.126, 16.425], [4.843, 7.734, 20.452], [6.583, 7.702, 24.543], [8.33, 1.161, 24.174], [4.831, 10.187, 22.786], [3.08, 3.82, 23.074], [0.993, 0.94, 20.184], [4.696, 4.153, 15.621], [4.856, 9.984, 16.652], [5.199, 1.749, 19.617], [6.58, 9.074, 23.071], [10.079, 9.077, 23.06], [7.409, 6.14, 18.255], [10.044, 8.104, 17.717], [0.056, 9.717, 14.572], [4.831, 6.407, 24.17], [3.074, 7.705, 24.54], [10.073, 2.456, 24.551], [8.326, 7.662, 22.58], [4.918, 6.178, 15.896], [3.111, 3.529, 20.912], [10.081, 5.267, 24.593], [4.83, 4.936, 22.78], [6.22, 7.368, 16.958], [10.081, 7.707, 24.53], [10.124, 4.168, 17.667], [4.827, 2.408, 22.59], [3.079, 9.073, 23.066], [8.545, 9.045, 16.496], [8.029, 4.089, 18.623], [8.24, 7.921, 18.908], [6.439, 8.976, 20.937], [8.184, 9.49, 20.166], [10.082, 0.012, 24.591], [6.581, 5.261, 24.594], [10.006, 9.077, 20.965], [6.123, 6.15, 19.823], [8.37, 2.9, 20.336], [3.076, 0.01, 24.594], [10.173, 5.626, 14.699], [8.33, 4.939, 22.778], [1.333, 7.661, 22.577], [6.577, 2.453, 24.544], [10.078, 3.824, 23.074], [1.369, 4.653, 18.86], [10.196, 2.472, 18.724], [0.245, 8.014, 14.05], [5.248, 2.239, 12.525], [8.57, 7.797, 13.707], [0.773, 3.979, 11.894], [5.759, 7.413, 11.321], [10.378, 8.8, 11.747], [9.003, 3.429, 16.138], [10.072, 3.716, 20.944], [9.431, 6.088, 17.701], [1.156, 4.706, 14.223], [0.549, 7.736, 16.087], [7.308, 1.241, 16.349], [10.13, 0.93, 19.17], [6.468, 10.08, 18.57], [2.987, 2.992, 11.406], [4.384, 7.215, 11.671], [7.025, 3.111, 16.119], [7.144, 2.96, 14.16], [3.284, 3.451, 16.925], [3.142, 5.846, 16.776], [6.683, 9.53, 14.437], [4.302, 0.482, 18.667], [6.631, 3.694, 20.942], [3.577, 6.089, 20.518], [10.236, 9.944, 18.58], [8.637, 10.239, 12.704], [4.503, 6.9, 14.164], [6.71, 9.538, 16.559]]}, "run_times": ["melt and quench of 2 cells with the learned potential PET-MAD, 64 runs (172 atoms): 2,895 to 4,950 s each on 4 vCPUs (AMD EPYC, Intel Xeon).", "r²SCAN relaxation, 128 runs (172 atoms): 465 to 4,455 s each on 16 vCPUs (AMD EPYC, Intel Xeon).", "HSE06 single point, 4 runs (172 atoms): 569 to 924 s each on 16 vCPUs (AMD EPYC)."]}